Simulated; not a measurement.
{"film": "Rh", "face": "Rh(111)", "precursor": "Rh(CH2CHCH2)(CO)2", "co_reactants": ["O2", "NH3"], "about": "A calculated cycle of thermal atomic layer deposition (ALD), in growth on one face of the film itself, so it says nothing of nucleation on another material. Its values are calculated, and use a measurement only where they say so. The precursor and the process may never have been tried, and volatility wasn't calculated. * marks an adsorbed species, (g) a gas and (s) a solid. Formulas show which atoms are joined, and no multiple bonds.", "caveat": "In rev-vdW-DF2's tests of this slab with Cl, CO and an adatom, a finer k-mesh than the energies' moved an energy of adsorption by up to 0.01 eV (0.6%), a wider cell (where the site was the same) by 0.04 eV (2.1%), and more held layers by 0.06 eV (3.0%), where the percentages are of those energies' mean size. The clean slab has no moment in rev-vdW-DF2, but r²SCAN+rVV10 has a magnetic state that is 3 meV an atom lower, which isn't used.", "series": ["Thermal ALD on Rh(111) with O2 and then NH3, in which the metal's precursor changes", "Thermal ALD on Rh(111) from Rh(CH2CHCH2)(CO)2, in which the co-reactant changes", "Thermal ALD from Rh(CH2CHCH2)(CO)2 and O2 and then NH3, in which the film or its face changes"], "conditions": "Rh(CH2CHCH2)(CO)2 at 10 Pa for 2 s, then O2 at 100 Pa for 10 s, then NH3 at 100 Pa for 10 s, each followed by 5 s in vacuum.", "method": {"slab": "The slab was cut from the crystal at rev-vdW-DF2's lattice (a = 3.811 Å), and is 6.6 Å thick, with its lowest 50% of atoms held.", "dft": "Plane-wave PAW DFT in our DFT code. Each adsorbed fragment and each step was calculated alone on a slab about 11 to 14 Å wide. Learned potentials proposed poses and paths, and rev-vdW-DF2 gave the structures and the adsorbates' harmonic vibrations. r²SCAN+rVV10, optB88-vdW and RPBE are single points on those. optB88-vdW is close kin to rev-vdW-DF2, so their agreement shows little. RPBE has no dispersion, and can leave a molecule unbound on those structures, which acts as a false barrier to its landing, so its kinetics means little for bulky precursors.", "network": "The steps were listed by rule: the loss of each ligand, the scissions of small fragments, chosen transfers of H and of ligands, and the ways to volatile products. A step outside that list may be faster. A metal complex or silane that any of our cycles doses is taken only in the pose in which it lands, even where a step makes it on the face. Some have a form that is lower by 0.2 to about 2 eV, so such a step can be far too slow. A larger ligand breaks down only by the one or two routes that a rough search with the learned potential PET-MAD found easiest, and takes H in one order. That choice matters: for one Ru precursor, adding other cycles' carbon fragments cut the growth 7 to 600 times, and the precursor's own deposition thousands of times.", "rates": "Harmonic transition-state theory, on the adsorbates' own modes less a saddle's lowest, with those under 50 cm⁻¹ raised to that, and ideal gases with their full entropy. There's no tunnelling, and equivalent paths count once. Diffusion and a molecule's landing in its adsorbed state are assumed to have no barrier. An atom joins or leaves a solid, with no barrier, as a bare adatom. On a flat face a lone one usually lies well above the solid, so the last ligand may leave more easily at a real step or island. A metal atom can also do so with one of the face's O, as at a kink, and in a further run with one halogen. Either can give etching, which may or may not be real. Where DFT's layers of a compound film's own elements, or of Al or Zn, gather into islands, atoms also pass straight between those and the solids, which can speed etching as well as growth, though a step's values are a lone adatom's. Other atoms first have to leave theirs.", "simulation": "Our own mean-field rate equations, with 15 sites a nm² and nothing fitted to measurements, ran from the clean face for up to 100 cycles. Residues can go on building up for thousands, so even a growth that isn't marked as still changing may later fall, or stop. By-products never return, one with a metal, Si or B but no C or H leaves no faster than its vapour pressure in that functional allows (where it isn't also a reactant, and the calculated solids and 100 Pa of O2 can make it up; RPBE's is often many powers of ten above the others', and can give false etching), and the face keeps its structure. In a cycle, residues stay on top and block the face, and a solid that their chemical potentials favour is only noted. The precursor was also run by itself, on the steps that all its cycles on this face share, and once more with its metal's carbides, nitrides, oxides and phosphides free to grow and one atomic layer of the film within reach. Any carbon of its own can also become graphite, with no barrier, in a third such run, and in no other. In those three its own O, and its N except on a nitride, are crowded as its other fragments are. No other solid has a surface of its own, so the model can miss the growth of an oxide that ends a real window. The cycles ended sooner only where they repeated exactly, or were very slow to integrate. Any others are marked as still changing if their deposit varied by over 5% plus 0.005 atoms a nm² in the last 30, unless they swing. A swing's mean can depend on the time steps. Bare foreign adatoms that are under 1e-20 a site name no solid, unless the face also holds islands of them, or bare carbon chains.", "crowding": "A fragment's binding weakens as in DFT's layers of it, or of one with the same two or more atoms other than H, and steeply beyond the densest, which a small cell can make too sharp for a large ligand. Any other, and NH3, is raised by the layer's spreading pressure times its van der Waals footprint, and if it's volatile by at most its binding. Any attraction in DFT's layers is left out, unless single atoms gather into islands. A gas with a calculated vapour pressure counts as volatile above 1e-4 Pa, a sharp switch that can itself start or stop the growth. Only this cycle's own layers lend their curves, so another cycle on this face may crowd the same fragment differently. A molecule that may lie on top of the layer takes almost no room, so one that evaporates slowly can pile up past a layer. A metal complex's saddle is raised as its reactants are, and any other by the mean of its two sides. There are no hydrogen bonds between unlike species, so NH3 and H2O are hindered too much. In 5678 of our rev-vdW-DF2 calculations of a fragment or a saddle in a layer of another, made after this rule was chosen, the mean rise was 0.52 eV, and 0.80 eV by this rule, whose mean error was 0.50 eV (77% of the rises' mean size). 40% of those layers were of O, CO, Cl or F, and 75% on pure metals. A full layer can jam, since a step's products need their whole size in it, which can give a false lack of growth. Growth can be very sensitive to those sizes: making one residue 7% smaller cut one cycle's a hundredfold, and giving fragments that differ only in H their own sizes, in place of one, moved some onsets by over 200 K, in several functionals alike. The model also assumes that H crowds only H, that bare metal atoms crowd only each other, that a co-reactant's own O, N, halogen, Si, B, Al or Zn species crowd only each other (but for O beside a halide or oxide precursor), and that all the rest crowd each other. In DFT's layers those groups do crowd each other. The assumption stands in for a real layer's defects and for reactions on top of it, so the groups' amounts can add up to more than a real face holds. One further run has a single group. Where a layer was calculated in two cells, and its lone fragment binds more strongly in the wider one than in the narrower, that gain is left out, as is any smaller repulsion."}, "checks_against_measurements": ["This model missed our pass mark against published processes (70% of each outcome right, and temperatures within 50 K, better than guessing their median and 75% in order). So did an earlier version, whose cases guided its changes. It ran at its own doses, on flat faces, and is fitted to no case, but wasn't built blind to any. Growth counted, self-limited or not, at any temperature that the paper tried, unless one foreign solid stayed favoured. The figures are rev-vdW-DF2's. Its new cases are too few for a pass. Of 6 processes that grew the metal, it grew it in 3, but all of those are just old cases with one more dose. In 6 that grew an oxide or a nitride, it grew no metal, but nothing else either. For 7 precursors, its temperatures of decomposition were a mean 219 K from the published ones (42% of the absolute temperature; +162 K with its sign), or 120 K (23%; +40 K) if their carbon can become graphite, against 85 K for guessing their median. Many of the published ones are only upper bounds, and one is disputed. On the old cases, which are no test of the changes, it grew the metal in 19 of the 24 that did (RPBE in 4, and rev-vdW-DF2 in 2 if every adsorbate crowds every other), and wrongly in 3 of the 11 that didn't. It was off by 78 K (16%; +58 K) in 18 lowest reported temperatures of growth, against 47 K for guessing, and by 267 K (50%; +255 K) in 8 of decomposition, or 126 K (24%; +37 K) with graphite, against 86 K. Temperatures outside 50 to 650 °C count as those ends, and without graphite 9 of the 15 precursors didn't decompose below 650 °C. Most of the processes that grew the metal burn the ligands of Ru, Rh or Ir, and none confirms the model's growth from a chloride, or of a silicide or an aluminide.", "Against the tabulated enthalpies of 26 whole reactions of 12 precursors (halides, carbonyls and RuO₄), for each molecule of precursor, the mean absolute error was 1.57 eV (47% of the mean size) in rev-vdW-DF2, 1.59 (47%) in r²SCAN+rVV10, 1.94 (57%) in optB88-vdW and 1.76 (52%) in RPBE. Every one was too far uphill in every method, so the methods' spread doesn't show this error. VASP repeated three of them in all but RPBE, and was a further 0.05 to 0.36 eV uphill (2% to 13% of the error). In rev-vdW-DF2, 93 differences between them of over 0.3 eV (5.1 on average) were 15% off, and 95% had the right sign. So rev-vdW-DF2 missed our pass mark (0.5 eV and 15%). For 3 that burn two precursors' ligands, the mean absolute error was 5.53 eV (8.9% of the mean size) in rev-vdW-DF2, 4.46 (7.1%) in r²SCAN+rVV10, 5.67 (9.1%) in optB88-vdW and 4.88 (7.8%) in RPBE. So rev-vdW-DF2 missed our pass mark (the same).", "Against 15 barriers of small molecules on Ru, Rh, Ir and NiAl, derived from measurements (three are those of functionals that match molecular beams, one of them RPBE), the mean absolute error was 0.41 eV (46% of the mean size) in rev-vdW-DF2, 0.50 (55%) in r²SCAN+rVV10, 0.35 (39%) in optB88-vdW and 0.16 (18%) in RPBE. On average rev-vdW-DF2 put the 7 from the gas 0.56 eV (77%) too low, the 5 splittings on the surface 0.29 eV (31%) too low and the 3 recombinations 0.28 eV (22%) too high. In rev-vdW-DF2, 29 differences between them of over 0.2 eV (0.87 on average) were 58% off, and 86% had the right sign. So rev-vdW-DF2 missed our pass mark (0.2 eV and 25%, with differences under 50% off and 85% right in sign). RPBE met it. Trends between faces are barely tested. No measured case had a halogen, a precursor or a large ligand, or was on Mo or a silicide.", "Against 9 binding energies of H, O and small molecules on Ru, Rh and Ir, derived from measurements, the mean absolute error was 0.33 eV (29% of the mean size) in rev-vdW-DF2, 0.49 (43%) in r²SCAN+rVV10, 0.33 (29%) in optB88-vdW and 0.29 (25%) in RPBE. In rev-vdW-DF2, all of them were too strong. RPBE's error is mostly that of NH₃ and two alkanes, which it binds too weakly or not at all. In rev-vdW-DF2, 7 differences between them of over 0.2 eV (0.61 on average) were 25% off, and 100% had the right sign. So rev-vdW-DF2 missed our pass mark (0.2 eV and 25%, with differences under 50% off and 85% right in sign). Trends between faces are barely tested. No measured case had a halogen, a precursor or a large ligand, or was on Mo or a compound."], "this_network": {"fragments": 73, "steps": {"with a saddle": 142, "with an estimated top": 2, "left out for want of a value": 1}, "layers": 17, "left_out": ["CH2* + O* → CH* + OH*"]}, "how_steps_are_given": "Each functional's list is the reaction energy and the barrier (electronic, in eV), and log10 of the rate constant per second at 200, 300 and 400 °C. All are for the bare face, and count from reactants that lie apart, so crowding changes them. A rate is the constant times each reactant's coverage, and a landing's is for one site at its dose's pressure. The bonds and the prefactor are rev-vdW-DF2's, and the prefactor goes with the electronic barrier at 300 °C. The lists of fastest steps rank only scissions, chosen transfers and desorption, and not additions or most other reverse steps, which may be faster.", "cycle": {"simulation": "rev-vdW-DF2's at 225 °C", "outcome": "self-limited growth", "its last cycle's balance for each Rh atom, to two figures, without traces but with side reactions, which an endless supply of gas can make huge": "Rh(CH2CHCH2)(CO)2(g) + 4 O2(g) → Rh(s) + 4.7 CO2(g) + 0.06 C2H2(g) + 0.22 CO(g) + 1.9 H2(g) + 0.57 H2O(g)", "route": "One closed route along that cycle's net flows, for one unit of Rh. Others run beside it, so its net reaction needn't be the balance. On balance this route takes up no NH3.", "net": {"reaction": "Rh(CH2CHCH2)(CO)2(g) + 4 O2(g) → Rh(s) + 5 CO2(g) + 5/2 H2(g)", "electronic energy, and free energy at 200, 300 and 400 °C with each gas at 1 bar, in eV": {"rev-vdW-DF2": [-17.16, -18.48, -18.69, -18.91], "r²SCAN+rVV10": [-16.86, -18.18, -18.4, -18.62], "optB88-vdW": [-17.16, -18.48, -18.69, -18.92], "RPBE": [-16.51, -17.83, -18.04, -18.26]}, "agreement": "The functionals agree on the sign at 300 °C, where they differ by up to 0.65 eV, or 4% of its mean size.", "by_other_methods": {"about": "Enthalpy at 298 K, partly from measurement. The gases and the solid's free atoms are in each method, in Gaussians, with rev-vdW-DF2's vibrations. The atoms condense by their elements' measured enthalpies of sublimation (CRC Handbook, 2000), and a compound forms from its elements in rev-vdW-DF2. It has no spin–orbit coupling, whose lowering of a heavy atom would put deposition further downhill. No rate or simulation uses it. Against the tabulated enthalpies of 12 reductions of gaseous halides and oxides by H₂, the mean absolute error was 0.46 eV (20% of the mean size) in ωB97M-V, 0.55 (23%) in ωB97M(2) and 0.35 (15%) in CCSD(T). So ωB97M-V missed our pass mark (0.5 eV and 15%). On the 26 reactions by which the slabs' methods were checked, the mean absolute error was 0.72 eV (21% of the mean size) in ωB97M-V, 0.85 (25%) in ωB97M(2) and 0.32 (9.4%) in CCSD(T). On the 3 that burn ligands, the mean absolute error was 1.68 eV (2.7% of the mean size) in ωB97M-V, 1.68 (2.7%) in ωB97M(2) and 0.32 (2.1%) in CCSD(T) (on the 1 that gave a value). No scored case had Rh or Ir.", "enthalpy_at_25_°C_eV": {"CCSD(T)": -18.14, "ωB97M-V": -18.29, "ωB97M(2)": -17.84}}}, "doses": [{"dose": "Rh(CH2CHCH2)(CO)2", "sum": "Rh(CH2CHCH2)(CO)2(g) + 2 O* → Rh(s) + 2 CO2(g) + CCHC* + 2 H2(g)", "steps": [{"step": "Rh(CH2CHCH2)(CO)2(g) → Rh(CH2CHCH2)(CO)2*", "rev-vdW-DF2": [-3.27, 0.0, 3.8, 3.7, 3.7], "r²SCAN+rVV10": [-3.78, 0.0, 3.8, 3.7, 3.7], "optB88-vdW": [-3.25, 0.0, 3.8, 3.7, 3.7], "RPBE": [-1.63, 0.0, 3.8, 3.7, 3.7]}, {"step": "Rh(CH2CHCH2)(CO)2* → Rh(CH2CHCH)(CO)2* + H*", "rev-vdW-DF2": [-0.18, 0.69, 6.8, 7.7, 8.4], "r²SCAN+rVV10": [-0.32, 0.57, 8.0, 8.7, 9.3], "optB88-vdW": [-0.02, 0.89, 4.6, 5.9, 6.8], "RPBE": [0.27, 1.21, 1.2, 3.1, 4.5], "bonds_at_the_saddle": "C–H 1.56 Å", "log10_prefactor": 13.8}, {"step": "Rh(CH2CHCH)(CO)2* → Rh(CO)2* + CH2CHCH*", "note": "Its top is the highest of several saddles.", "rev-vdW-DF2": [0.06, 7.0, 8.2, 9.0], "r²SCAN+rVV10": [0.01, 0.66, 6.9, 8.0, 8.8], "optB88-vdW": [0.12, 0.65, 6.9, 8.1, 8.9], "RPBE": [0.15, 0.61, 7.3, 8.4, 9.2], "bonds_at_the_saddle": "Rh–C 3.49 Å", "log10_prefactor": 13.8}, {"step": "Rh(CO)2* → Rh(CO)* + CO*", "rev-vdW-DF2": [0.16, 0.29, 10.0, 10.6, 11.0], "r²SCAN+rVV10": [0.25, 0.35, 9.4, 10.1, 10.5], "optB88-vdW": [0.13, 0.24, 10.6, 11.0, 11.4], "RPBE": [0.0, 0.12, 11.8, 12.0, 12.2], "bonds_at_the_saddle": "Rh–O 3.14 Å", "log10_prefactor": 13.1}, {"step": "CH2CHCH* → CH2CHC* + H*", "rev-vdW-DF2": [-0.22, 0.32, 10.7, 11.1, 11.4], "r²SCAN+rVV10": [-0.28, 0.3, 10.9, 11.3, 11.5], "optB88-vdW": [-0.15, 0.4, 9.9, 10.4, 10.8], "RPBE": [-0.17, 0.38, 10.1, 10.6, 11.0], "bonds_at_the_saddle": "C–H 1.57 Å", "log10_prefactor": 13.9}, {"step": "CH2CHC* → CHCHC* + H*", "rev-vdW-DF2": [0.02, 0.55, 8.4, 9.2, 9.8], "r²SCAN+rVV10": [-0.09, 0.49, 9.1, 9.8, 10.3], "optB88-vdW": [0.13, 0.66, 7.2, 8.2, 9.0], "RPBE": [0.15, 0.68, 7.0, 8.1, 8.9], "bonds_at_the_saddle": "C–H 1.58 Å", "log10_prefactor": 14.1}, {"step": "CHCHC* → CCHC* + H*", "rev-vdW-DF2": [0.23, 0.75, 6.4, 7.6, 8.4], "r²SCAN+rVV10": [0.19, 0.75, 6.4, 7.6, 8.4], "optB88-vdW": [0.32, 0.84, 5.5, 6.8, 7.8], "RPBE": [0.29, 0.81, 5.8, 7.1, 8.0], "bonds_at_the_saddle": "C–H 1.63 Å", "log10_prefactor": 14.2}, {"step": "Rh(CO)* → Rh* + CO*", "rev-vdW-DF2": [0.14, 0.35, 9.2, 9.9, 10.3], "r²SCAN+rVV10": [0.17, 0.31, 9.6, 10.2, 10.6], "optB88-vdW": [0.18, 0.34, 9.3, 9.9, 10.4], "RPBE": [0.25, 0.42, 8.5, 9.3, 9.8], "bonds_at_the_saddle": "Rh–C 2.54 Å", "log10_prefactor": 12.9}, {"step": "CO* + O* → CO2*", "times": "2", "rev-vdW-DF2": [0.95, 1.43, -2.1, 0.6, 2.5], "r²SCAN+rVV10": [1.12, 1.54, -3.2, -0.3, 1.7], "optB88-vdW": [0.86, 1.39, -1.6, 1.0, 2.9], "RPBE": [0.38, 1.36, -1.2, 1.3, 3.1], "bonds_at_the_saddle": "O–C 1.78 Å", "log10_prefactor": 13.2}, {"step": "CO2* → CO2(g)", "times": "2", "rev-vdW-DF2": [0.17, 0.17, 12.3, 12.4, 12.5], "r²SCAN+rVV10": [0.27, 0.27, 11.3, 11.6, 11.8], "optB88-vdW": [0.23, 0.23, 11.7, 11.9, 12.1], "RPBE": [-0.11, 0.0, 13.0, 13.1, 13.1], "log10_prefactor": 14.0}, {"step": "2 H* → H2*, with no saddle by assumption", "times": "2", "note": "Many starts of H2* fell apart as they relaxed on the learned potential PET-MAD, so the simulation lets it split and rejoin with no saddle, beside any path that has one. DFT didn't test that.", "reaction_energy_eV": {"rev-vdW-DF2": 0.57, "r²SCAN+rVV10": 0.62, "optB88-vdW": 0.53, "RPBE": 0.53}}, {"step": "H2* → H2(g)", "times": "2", "rev-vdW-DF2": [0.47, 0.47, 9.4, 10.2, 10.7], "r²SCAN+rVV10": [0.65, 0.65, 7.4, 8.6, 9.3], "optB88-vdW": [0.39, 0.39, 10.3, 10.9, 11.3], "RPBE": [0.22, 0.22, 12.0, 12.3, 12.6], "log10_prefactor": 14.3}, {"step": "Rh* → Rh(s)", "reaction_energy_eV": {"rev-vdW-DF2": -1.55, "r²SCAN+rVV10": -1.62, "optB88-vdW": -1.47, "RPBE": -1.36}}]}, {"dose": "O2", "sum": "CCHC* + 4 O2(g) → 3 CO2(g) + 1/2 H2(g) + 2 O*", "steps": [{"step": "CCHC* → CHC* + C*", "rev-vdW-DF2": [-0.02, 1.13, 2.1, 4.2, 5.6], "r²SCAN+rVV10": [-0.18, 1.13, 2.2, 4.2, 5.6], "optB88-vdW": [0.04, 1.13, 2.2, 4.2, 5.6], "RPBE": [0.07, 1.18, 1.6, 3.7, 5.2], "bonds_at_the_saddle": "C–C 2.15 Å", "log10_prefactor": 14.1}, {"step": "O2(g) → O2*", "times": "4", "rev-vdW-DF2": [-1.7, 0.0, 5.2, 5.1, 5.1], "r²SCAN+rVV10": [-1.71, 0.0, 5.2, 5.1, 5.1], "optB88-vdW": [-1.73, 0.0, 5.2, 5.1, 5.1], "RPBE": [-0.92, 0.0, 5.2, 5.1, 5.1]}, {"step": "O2* → 2 O*", "times": "4", "rev-vdW-DF2": [-2.72, 0.09, 12.3, 12.4, 12.5], "r²SCAN+rVV10": [-2.93, 0.15, 11.6, 11.9, 12.0], "optB88-vdW": [-2.72, 0.08, 12.4, 12.5, 12.6], "RPBE": [-2.58, 0.11, 12.0, 12.2, 12.3], "bonds_at_the_saddle": "O–O 1.65 Å", "log10_prefactor": 13.2}, {"step": "CHC* + O* → CHCO*", "rev-vdW-DF2": [-0.22, 1.61, -4.2, -1.2, 0.9], "r²SCAN+rVV10": [-0.03, 1.78, -6.0, -2.7, -0.3], "optB88-vdW": [-0.32, 1.57, -3.7, -0.8, 1.3], "RPBE": [-0.56, 1.57, -3.8, -0.9, 1.2], "bonds_at_the_saddle": "C–O 1.90 Å", "log10_prefactor": 13.0}, {"step": "CHCO* → CO* + CH*", "rev-vdW-DF2": [-1.19, 0.24, 11.0, 11.4, 11.7], "r²SCAN+rVV10": [-1.33, 0.2, 11.4, 11.8, 12.0], "optB88-vdW": [-1.13, 0.32, 10.1, 10.7, 11.0], "RPBE": [-1.11, 0.31, 10.2, 10.8, 11.1], "bonds_at_the_saddle": "C–C 1.59 Å", "log10_prefactor": 13.5}, {"step": "CH* + O* → HCO*", "rev-vdW-DF2": [0.4, 1.68, -4.6, -1.5, 0.7], "r²SCAN+rVV10": [0.52, 1.84, -6.3, -2.9, -0.4], "optB88-vdW": [0.36, 1.69, -4.6, -1.5, 0.7], "RPBE": [0.28, 1.66, -4.4, -1.3, 0.9], "bonds_at_the_saddle": "C–O 1.81 Å", "log10_prefactor": 13.3}, {"step": "HCO* → CO* + H*", "rev-vdW-DF2": [-1.08, 0.34, 10.3, 10.8, 11.2], "r²SCAN+rVV10": [-1.15, 0.31, 10.7, 11.2, 11.5], "optB88-vdW": [-1.01, 0.39, 9.8, 10.4, 10.9], "RPBE": [-1.15, 0.35, 10.2, 10.8, 11.2], "bonds_at_the_saddle": "C–H 1.19 Å", "log10_prefactor": 13.9}, {"step": "C* + O* → CO*", "rev-vdW-DF2": [-0.96, 1.84, -6.1, -2.7, -0.3], "r²SCAN+rVV10": [-0.79, 2.03, -8.2, -4.4, -1.8], "optB88-vdW": [-1.0, 1.84, -6.1, -2.7, -0.3], "RPBE": [-1.24, 1.8, -5.7, -2.4, 0.0], "bonds_at_the_saddle": "C–O 1.86 Å", "log10_prefactor": 13.5}, {"step": "CO* + O* → CO2*", "times": "3", "values": "as above"}, {"step": "CO2* → CO2(g)", "times": "3", "values": "as above"}, {"step": "2 H* → H2*, with no saddle by assumption", "times": "1/2", "values": "as above"}, {"step": "H2* → H2(g)", "times": "1/2", "values": "as above"}]}]}, "competing_reactions": {"fastest_steps_of_each_reactant_and_ligand": {"Rh(CH2CHCH2)(CO)2*": [{"step": "Rh(CH2CHCH2)(CO)2* → Rh(CH2CHCH2)(CO)* + CO*", "rev-vdW-DF2": [-0.11, 0.25, 10.7, 11.1, 11.5], "r²SCAN+rVV10": [-0.1, 0.24, 10.8, 11.3, 11.6], "optB88-vdW": [-0.07, 0.26, 10.6, 11.1, 11.4], "RPBE": [-0.14, 0.22, 11.1, 11.5, 11.7], "bonds_at_the_saddle": "Rh–C 2.76 Å", "log10_prefactor": 13.4}, {"step": "Rh(CH2CHCH2)(CO)2* → Rh(CO)2* + CH2CHCH2*", "note": "Its top is the highest of several saddles.", "rev-vdW-DF2": [-0.18, 0.53, 7.6, 8.4, 9.0], "r²SCAN+rVV10": [-0.3, 0.5, 7.9, 8.7, 9.2], "optB88-vdW": [-0.08, 0.61, 6.8, 7.8, 8.4], "RPBE": [0.23, 0.93, 3.4, 4.9, 6.0], "bonds_at_the_saddle": "Rh–C 2.20 Å", "log10_prefactor": 13.1}, {"step": "Rh(CH2CHCH2)(CO)2* → Rh(CH2CHCH)(CO)2* + H*", "values": "as above"}, {"step": "Rh(CH2CHCH2)(CO)2* → Rh(CH2CHCH2)(CO)2(g)", "rev-vdW-DF2": [3.27, 3.27, -15.7, -9.8, -5.7], "r²SCAN+rVV10": [3.78, 3.78, -21.2, -14.3, -9.5], "optB88-vdW": [3.25, 3.25, -15.5, -9.7, -5.5], "RPBE": [1.63, 1.63, 1.7, 4.6, 6.6], "log10_prefactor": 18.9}], "O2*": [{"step": "O2* → 2 O*", "values": "as above"}, {"step": "O2* → O2(g)", "rev-vdW-DF2": [1.7, 1.7, -1.0, 2.1, 4.2], "r²SCAN+rVV10": [1.71, 1.71, -1.1, 2.0, 4.1], "optB88-vdW": [1.73, 1.73, -1.3, 1.8, 3.9], "RPBE": [0.92, 0.92, 7.3, 8.9, 10.0], "log10_prefactor": 17.0}], "NH3*": [{"step": "NH3* → NH3(g)", "rev-vdW-DF2": [1.14, 1.14, 4.3, 6.2, 7.5], "r²SCAN+rVV10": [1.26, 1.26, 3.0, 5.1, 6.5], "optB88-vdW": [1.13, 1.13, 4.4, 6.2, 7.5], "RPBE": [0.59, 0.59, 10.1, 11.0, 11.6], "log10_prefactor": 16.2}, {"step": "NH3* + O* → NH2* + OH*", "rev-vdW-DF2": [0.42, 1.04, 2.2, 4.0, 5.2], "r²SCAN+rVV10": [0.34, 1.04, 2.1, 3.9, 5.2], "optB88-vdW": [0.44, 1.03, 2.2, 4.0, 5.3], "RPBE": [0.59, 1.06, 1.9, 3.7, 5.0], "bonds_at_the_saddle": "N–H 2.11 Å, H–O 0.99 Å", "log10_prefactor": 13.1}, {"step": "NH3* + NH* → 2 NH2*", "rev-vdW-DF2": [0.42, 1.15, 1.4, 3.3, 4.6], "r²SCAN+rVV10": [0.39, 1.19, 1.0, 2.9, 4.3], "optB88-vdW": [0.41, 1.15, 1.4, 3.3, 4.6], "RPBE": [0.48, 1.18, 1.1, 3.1, 4.4], "bonds_at_the_saddle": "N–H 1.21 Å, H–N 1.38 Å", "log10_prefactor": 13.4}, {"step": "NH3* → NH2* + H*", "rev-vdW-DF2": [0.13, 1.37, -0.7, 1.6, 3.2], "r²SCAN+rVV10": [0.05, 1.38, -0.8, 1.5, 3.1], "optB88-vdW": [0.19, 1.42, -1.3, 1.1, 2.7], "RPBE": [0.29, 1.52, -2.3, 0.2, 2.0], "bonds_at_the_saddle": "N–H 1.43 Å", "log10_prefactor": 13.6}], "CH2CHCH2*": [{"step": "CH2CHCH2* → CH2CHCH* + H*", "rev-vdW-DF2": [0.06, 0.53, 8.2, 9.0, 9.5], "r²SCAN+rVV10": [0.0, 0.5, 8.6, 9.3, 9.8], "optB88-vdW": [0.17, 0.66, 6.9, 7.9, 8.6], "RPBE": [0.19, 0.68, 6.7, 7.7, 8.4], "bonds_at_the_saddle": "C–H 1.60 Å", "log10_prefactor": 13.7}, {"step": "CH2CHCH2* + O* → CH2CHCH* + OH*", "rev-vdW-DF2": [0.35, 1.48, -1.2, 1.3, 3.0], "r²SCAN+rVV10": [0.28, 1.54, -1.8, 0.8, 2.6], "optB88-vdW": [0.43, 1.61, -2.6, 0.1, 2.0], "RPBE": [0.49, 1.65, -3.0, -0.2, 1.7], "bonds_at_the_saddle": "C–H 1.45 Å, H–O 1.30 Å", "log10_prefactor": 14.3}], "CO*": [{"step": "CO* → CO(g)", "rev-vdW-DF2": [2.1, 2.1, -5.7, -1.9, 0.7], "r²SCAN+rVV10": [2.3, 2.3, -7.8, -3.7, -0.8], "optB88-vdW": [2.0, 2.0, -4.6, -1.0, 1.5], "RPBE": [1.58, 1.58, -0.2, 2.7, 4.6], "log10_prefactor": 16.6}, {"step": "CO* → C* + O*", "rev-vdW-DF2": [0.96, 2.8, -16.9, -11.8, -8.2], "r²SCAN+rVV10": [0.79, 2.83, -17.2, -12.1, -8.4], "optB88-vdW": [1.0, 2.84, -17.4, -12.2, -8.5], "RPBE": [1.24, 3.04, -19.5, -13.9, -10.0], "bonds_at_the_saddle": "C–O 1.86 Å", "log10_prefactor": 12.8}]}, "the_precursor_alone": {"about": "One dose and purge of the precursor on the clean face at 400 °C, in rev-vdW-DF2's simulation.", "gases_given_off_less_taken_up_per_nm2": {"CO(g)": 610, "C2H2(g)": 450, "H2(g)": 310, "Rh(CH2CHCH2)(CO)2(g)": -300, "CH3CHCH2(g)": 0.23}, "left_on_each_nm2": {"CCHC*": 3.6, "C2*": 0.52, "C*": 0.12}, "one_of_its_routes": "Rh(CH2CHCH2)(CO)2(g) → Rh(s) + 3/2 C2H2(g) + 2 CO(g) + H2(g)", "steps": [{"step": "Rh(CH2CHCH2)(CO)2(g) → Rh(CH2CHCH2)(CO)2*", "values": "as above"}, {"step": "Rh(CH2CHCH2)(CO)2* → Rh(CH2CHCH2)(CO)* + CO*", "values": "as above"}, {"step": "Rh(CH2CHCH2)(CO)* → Rh(CH2CHCH2)* + CO*", "rev-vdW-DF2": [0.08, 0.19, 10.6, 11.0, 11.2], "r²SCAN+rVV10": [0.12, 0.2, 10.5, 10.9, 11.1], "optB88-vdW": [0.13, 0.2, 10.5, 10.9, 11.1], "RPBE": [0.06, 0.21, 10.4, 10.8, 11.1], "bonds_at_the_saddle": "Rh–O 3.15 Å", "log10_prefactor": 12.6}, {"step": "Rh(CH2CHCH2)* → Rh* + CH2CHCH2*", "rev-vdW-DF2": [0.16, 0.38, 8.5, 9.1, 9.5], "r²SCAN+rVV10": [0.1, 0.34, 9.0, 9.5, 9.8], "optB88-vdW": [0.17, 0.41, 8.1, 8.8, 9.2], "RPBE": [0.56, 0.82, 3.8, 5.2, 6.2], "bonds_at_the_saddle": "Rh–C 2.18 Å", "log10_prefactor": 12.4}, {"step": "CH2CHCH2* → CH2CHCH* + H*", "values": "as above"}, {"step": "CH2CHCH* → CH2CHC* + H*", "values": "as above"}, {"step": "CH2CHC* → CHCHC* + H*", "values": "as above"}, {"step": "CHCHC* → CCHC* + H*", "values": "as above"}, {"step": "CCHC* → CHC* + C*", "values": "as above"}, {"step": "CHC* + H* → C2H2*", "rev-vdW-DF2": [-0.27, 0.7, 6.0, 7.3, 8.3], "r²SCAN+rVV10": [-0.17, 0.75, 5.4, 6.8, 7.8], "optB88-vdW": [-0.4, 0.7, 6.0, 7.3, 8.3], "RPBE": [-0.39, 0.7, 6.0, 7.3, 8.2], "bonds_at_the_saddle": "C–H 1.61 Å", "log10_prefactor": 13.5}, {"step": "CO* → CO(g)", "times": "2", "values": "as above"}, {"step": "C* + H* → CH*", "rev-vdW-DF2": [-0.28, 0.74, 5.5, 6.9, 7.8], "r²SCAN+rVV10": [-0.17, 0.82, 4.7, 6.2, 7.3], "optB88-vdW": [-0.35, 0.74, 5.5, 6.9, 7.9], "RPBE": [-0.37, 0.73, 5.6, 7.0, 8.0], "bonds_at_the_saddle": "C–H 1.61 Å", "log10_prefactor": 13.4}, {"step": "2 CH* → C2H2*", "times": "1/2", "rev-vdW-DF2": [0.46, 1.14, 0.6, 2.8, 4.3], "r²SCAN+rVV10": [0.57, 1.21, -0.1, 2.1, 3.7], "optB88-vdW": [0.4, 1.13, 0.7, 2.9, 4.4], "RPBE": [0.4, 1.13, 0.8, 2.9, 4.4], "bonds_at_the_saddle": "C–C 2.31 Å", "log10_prefactor": 12.8}, {"step": "C2H2* → C2H2(g)", "times": "3/2", "rev-vdW-DF2": [2.86, 2.86, -13.0, -7.8, -4.2], "r²SCAN+rVV10": [3.15, 3.15, -16.1, -10.4, -6.4], "optB88-vdW": [2.71, 2.71, -11.5, -6.6, -3.1], "RPBE": [2.1, 2.1, -5.0, -1.2, 1.5], "log10_prefactor": 17.3}, {"step": "2 H* → H2*, with no saddle by assumption", "values": "as above"}, {"step": "H2* → H2(g)", "values": "as above"}, {"step": "Rh* → Rh(s)", "values": "as above"}]}, "by_thermodynamics": {"about": "Each reactant's most favourable overall reaction by itself or with the film, whatever its rate, among the calculated solids and this network's gases, by rev-vdW-DF2's free energy at 300 °C.", "Rh(CH2CHCH2)(CO)2": {"reaction": "Rh(CH2CHCH2)(CO)2(g) → Rh(s) + 11/4 C(s) + CO2(g) + 5/4 CH4(g)", "electronic energy, and free energy at 200, 300 and 400 °C with each gas at 1 bar, in eV": {"rev-vdW-DF2": [-2.98, -3.39, -3.47, -3.55], "r²SCAN+rVV10": [-3.1, -3.51, -3.59, -3.67], "optB88-vdW": [-2.92, -3.33, -3.41, -3.49], "RPBE": [-2.18, -2.58, -2.67, -2.74]}, "agreement": "The functionals agree on the sign at 300 °C, where they differ by up to 0.92 eV, or 28% of its mean size."}, "O2": {"reaction": "Rh(s) + O2(g) → RhO2(s)", "electronic energy, and free energy at 200, 300 and 400 °C with each gas at 1 bar, in eV": {"rev-vdW-DF2": [-2.83, -1.84, -1.65, -1.45], "r²SCAN+rVV10": [-3.03, -2.04, -1.85, -1.66], "optB88-vdW": [-3.05, -2.07, -1.87, -1.68], "RPBE": [-1.83, -0.85, -0.65, -0.46]}, "agreement": "The functionals agree on the sign at 300 °C, where they differ by up to 1.22 eV, or 81% of its mean size."}, "NH3": {"reaction": "NH3(g) → 3/2 H2(g) + 1/2 N2(g)", "electronic energy, and free energy at 200, 300 and 400 °C with each gas at 1 bar, in eV": {"rev-vdW-DF2": [0.84, -0.01, -0.12, -0.24], "r²SCAN+rVV10": [0.99, 0.14, 0.03, -0.09], "optB88-vdW": [0.77, -0.08, -0.19, -0.31], "RPBE": [0.8, -0.05, -0.16, -0.28]}, "agreement": "The functionals disagree on the sign at 300 °C, where they differ by up to 0.22 eV, or 176% of its mean size."}}, "decomposition_in_the_gas": {"method": "Single points in Gaussian bases in our DFT code, on PBE0-D3(BJ) structures, for the single steps that a search with the learned potential OrbMol-v2 found likeliest. Saddles have transition-state theory's rates, and bonds that break without one a ceiling, from rejoining at every collision. The rates are for 10 Pa of the vapour in 100 Pa of N2, and are forward ones alone, so less is lost where the products rejoin. Surfaces, chains and routes of several steps aren't counted, and can be far faster. Against 5 measured rates of silanes' and aluminium alkyls' eliminations at high pressure, the rates were off by a mean factor of 18.1 in ωB97M-V, 19.8 in PBE0-D3(BJ) and 86.0 in r²SCAN-D4. As free-energy barriers, in ωB97M-V, 8 differences between them of over 0.2 eV (0.68 on average) were 29% off, and 100% had the right sign. So ωB97M-V missed our pass mark (tenfold, with differences under 50% off and 85% right in sign). No transition metal's rate was checked, nor the slowing at low pressure. These rates aren't in the simulation.", "Rh(CH2CHCH2)(CO)2": {"fastest_at_400_°C": "Rh(CH2CHCH2)(CO)2 → Rh(CH2CHCH2)(CO) + CO", "log10 of a ceiling on the calculated channels' forward rate per second at 200, 300 and 400 °C": {"ωB97M-V": [-1.3, 1.8, 3.7], "PBE0-D3(BJ)": [-3.8, 0.0, 2.5], "r²SCAN-D4": [-5.3, -1.3, 1.5], "ωB97M(2)": [-3.3, 0.4, 2.8], "CCSD(T)": [-2.2, 1.2, 3.3]}}, "O2": {"fastest_at_400_°C": "O2 → 2 O", "log10 of a ceiling on the calculated channels' forward rate per second at 200, 300 and 400 °C": {"ωB97M-V": [-48.3, -38.7, -32.0], "PBE0-D3(BJ)": [-49.1, -39.4, -32.5], "r²SCAN-D4": [-51.4, -41.2, -34.1], "ωB97M(2)": [-47.9, -38.4, -31.7], "CCSD(T)": [-45.8, -36.6, -30.2]}}, "NH3": {"fastest_at_400_°C": "NH3 → NH2 + H", "log10 of a ceiling on the calculated channels' forward rate per second at 200, 300 and 400 °C": {"ωB97M-V": [-38.2, -29.6, -23.6], "PBE0-D3(BJ)": [-36.8, -28.6, -22.7], "r²SCAN-D4": [-36.3, -28.1, -22.3], "ωB97M(2)": [-38.4, -29.8, -23.8], "CCSD(T)": [-37.9, -29.4, -23.5]}}}}, "simulated_growth": {"about": "Simulated every 25 °C. Growth is the metal's atoms a nm² in the last cycle, and counts from 0.15. It's unlimited, as in chemical vapour deposition, if it's over 30 or if a dose of the precursor by itself still deposits over a quarter as much after 200 to 1,900 s of it, on the shared steps, which lack any traps or routes that this cycle's add. That deposit may then still be changing, by tenfold or more. What one reactant deposits otherwise is named at about that share, and etching is a net loss of the metal. Such rates assume an endless supply of gas. Self-limited growth needn't be saturated, since the cycle may clear the residues that stop a reactant by itself. A window is where growth is self-limited, the metal's share of the deposit is within 9 at.% of the film's, the precursor doesn't go on depositing with its residues, and no foreign solid is named. One is named only if it's favoured at the end of every dose (in unlimited growth, of the precursor's), among the elements and the incomplete set of compounds, nearly all binary, that were calculated. The face also has to hold over one atom a nm² of each of its foreign elements, even if only in whole ligands, so a solid may be favoured within a window too. Of several, the one that gains most for each of its atoms is named, though another may be more stable. Where the cycles swing, and no solid passes that test in all of them, one that passes it in over half of them is named. Wherever growth passed those tests as self-limited, up to five cycles were also run with the precursor's dose 100 times as long, and likewise with that of any co-reactant with Al or Zn. The precursor's part of a deposit is its metal, and that co-reactant's is all the rest. Unless that part was then under 4.5 atoms a nm², or under 7.5 times the usual growth, whole runs followed with the dose 10 and 100 times as long, and one that swings gives its mean. A rise from one length to the next is steep if each usual dose's length adds over 0.15 atoms a nm², and over a quarter of the usual growth. Growth doesn't count as self-limited where that part passes 45 atoms a nm² (80 for the precursor on a metal, with a co-reactant of Si or B, or with one of Al or Zn where the precursor alone deposits under 0.15) with or after a steep rise, even if it then levels off. Where the hundredfold dose gave under 45, but over 13.5 and over 22.5 times the usual growth, a dose 1,000 times as long was run too, which counts only if its own rise is steep. All those runs start from the clean face, which a longer dose can poison sooner, so a rise can be missed. The amounts are given up to 400 °C, and not for the further runs. All four functionals put every checked deposition from a halide, a carbonyl or RuO4 too far uphill, by about half of its enthalpy's mean size, so a lack of growth, or etching, may be false even where they agree.", "doubt": "Its outcome depends on steps whose tops weren't found. The precursor's carbon has no sink in the model's main runs, so any that stays shuts the face, and limits the growth by assumption. A lack of deposition by the precursor alone, or a window's upper end, is therefore no sign that it's stable. In the other limit, if its carbon can also become graphite with no barrier, which may be too easy, the precursor alone first goes on depositing at 200 °C in rev-vdW-DF2. Only bare C atoms and chains become graphite, so any other fragments can jam the face, and delay that by over 100 K. RhO2 leaves as fast as its vapour pressure in the model allows at 350 to 400 °C in RPBE. That rate is an upper bound, and the pressure can be several powers of ten off, so any etching, onset or end of growth there is unsure. At 150 °C in optB88-vdW the cycles don't settle, but swing, and their mean is given. Such swings need the model's uniform layer, and may not be real. Whether rev-vdW-DF2 has a window rests on which adsorbates are assumed to crowd each other.", "rev-vdW-DF2": {"outcomes": {"50 to 150 °C": "no growth of Rh, with solid C favoured", "175 to 225 °C": "self-limited growth", "250 °C": "growth; the deposit rises steeply with a longer dose of Rh(CH2CHCH2)(CO)2, to several layers", "275 to 650 °C": "unlimited growth, with solid C favoured"}, "°C": [100, 150, 200, 250, 300, 350, 400], "Rh in a cycle": [0, 0, 4.1, 4.6, 16, 80, 300], "Rh from the precursor alone, with no sink for its carbon": [0, 0, 0.053, 1.2, 13, 77, 300], "Rh from the precursor alone, if its residues can form solids, and its carbon graphite, with no barrier": [0, 0, 4.1, 6.1, 40, 430, 3400], "atoms a nm² in a cycle with longer doses of Rh(CH2CHCH2)(CO)2": {"250 °C": {"times as long": [1, 10, 100], "Rh": [4.6, 15, 120]}}, "C left in broken ligands by its first dose": [7.2, 12, 12, 12, 12, 12, 12], "at_150_°C_where_the_cycles_give_no_growth": {"left_on_each_nm2": {"O*": 14, "CCHC*": 3.5, "RhO(CH2CHCH2)*": 0.46}, "most_limiting_step": "CCHC* → CHC* + C*, in the dose and purge of NH3. Its barrier on the bare face is 1.13 eV. Made ten times faster both ways, it raises the growth a few cycles later from 0.00014 to 4, the most of 1 tried that pile up no residue. Over the last 20 of 200 more cycles the mean growth is 4 with that haste, and 0.00029 without."}}, "r²SCAN+rVV10": {"outcomes": {"50 to 150 °C": "no growth of Rh, with solid C favoured", "175 to 200 °C": "self-limited growth, with solid C favoured", "225 to 250 °C": "self-limited growth", "275 to 650 °C": "unlimited growth, with solid C favoured"}, "°C": [100, 150, 200, 250, 300, 350, 400], "Rh in a cycle": [0, 0, 3.9, 4.5, 8.1, 48, 220], "Rh from the precursor alone, with no sink for its carbon": [0.009, 0, 0.043, 0.53, 6.2, 46, 220], "Rh from the precursor alone, if its residues can form solids, and its carbon graphite, with no barrier": [0.009, 0, 0.085, 5.0, 18, 170, 1400], "atoms a nm² in a cycle with longer doses of Rh(CH2CHCH2)(CO)2": {"250 °C": {"times as long": [1, 10, 100], "Rh": [4.5, 6.8, 46]}}, "C left in broken ligands by its first dose": [7.1, 7.9, 12, 12, 12, 12, 12], "at_150_°C_where_the_cycles_give_no_growth": {"left_on_each_nm2": {"O*": 14, "CCHC*": 3.8, "RhO(CH2CHCH2)*": 0.42}, "most_limiting_step": "None was confirmed. Making Rh(CH2CHCH2)* → Rh* + CH2CHCH2* ten times faster both ways raises the growth a few cycles later from 0.00092 to 0.012, the most of 2 tried that pile up no residue, but that gain fades. Over the last 20 of 200 more cycles the mean growth is 0.0014 with that haste, and 0.00088 without. No other step was followed so long."}}, "optB88-vdW": {"outcomes": {"50 to 125 °C": "no growth of Rh, with solid C favoured", "150 °C": "self-limited growth, with solid C favoured", "175 to 225 °C": "self-limited growth", "250 to 650 °C": "unlimited growth, with solid C favoured"}, "°C": [100, 150, 200, 250, 300, 350, 400], "Rh in a cycle": [0, 2.0, 4.2, 8.5, 73, 610, 3100], "Rh from the precursor alone, with no sink for its carbon": [0, 0.0088, 0.18, 4.6, 69, 610, 3100], "Rh from the precursor alone, if its residues can form solids, and its carbon graphite, with no barrier": [0, 0.0099, 4.2, 9.3, 90, 940, 6900], "atoms a nm² in a cycle with longer doses of Rh(CH2CHCH2)(CO)2": {"225 °C": {"times as long": [1, 10, 100], "Rh": [5.0, 13, 97]}}, "where_the_layer_swings_from_cycle_to_cycle_so_that_the_last_ones'_mean_is_given": "150 °C", "C left in broken ligands by its first dose": [7.5, 12, 12, 12, 12, 12, 12], "at_125_°C_where_the_cycles_give_no_growth": {"left_on_each_nm2": {"O*": 14, "CCHC*": 3.4, "RhO(CH2CHCH2)*": 0.41, "CH3CO*": 0.23}, "most_limiting_step": "CCHC* → CHC* + C*, in the dose and purge of NH3. Its barrier on the bare face is 1.13 eV. Made ten times faster both ways, it raises the growth a few cycles later from 7.5e-07 to 1.2e-06, the most of 2 tried that pile up no residue. Over the last 20 of 200 more cycles the mean growth is 5.7e-06 with that haste, and 1.1e-06 without."}}, "RPBE": {"outcomes": {"50 to 150 °C": "no growth of Rh, with solid C favoured", "175 to 200 °C": "self-limited growth, with solid C favoured", "225 to 600 °C": "unlimited growth, with solid C favoured", "625 to 650 °C": "etching"}, "°C": [100, 150, 200, 250, 300, 350, 400], "Rh in a cycle": [0, 0.14, 3.3, 12, 67, 190, 370], "Rh from the precursor alone, with no sink for its carbon": [0, 0.015, 0.54, 9.2, 64, 180, 360], "Rh from the precursor alone, if its residues can form solids, and its carbon graphite, with no barrier": [0, 0.043, 4.3, 22, 390, 9000, 140000], "atoms a nm² in a cycle with longer doses of Rh(CH2CHCH2)(CO)2": {"175 °C": {"times as long": [1, 10, 100], "Rh": [1.3, 7.9]}, "200 °C": {"times as long": [1, 10, 100], "Rh": [3.3, 7.4, 49]}}, "C left in broken ligands by its first dose": [8.1, 10, 10, 9.8, 8.8, 7.5, 6.5], "at_150_°C_where_the_cycles_give_no_growth": {"left_on_each_nm2": {"O*": 8.0, "CCHC*": 3.3, "CH*": 0.24, "RhO(CH2CHCH2)*": 0.057}, "most_limiting_step": "CCHC* → CHC* + C*, in the dose and purge of O2. Its barrier on the bare face is 1.18 eV. Made ten times faster both ways, it raises the growth a few cycles later from 0.14 to 0.26, the most of 22 tried that pile up no residue. Over the last 20 of 200 more cycles the mean growth is 0.25 with that haste, and 0.14 without."}}, "rev-vdW-DF2, if every adsorbate crowds every other": {"50 to 175 °C": "no growth of Rh, with solid C favoured", "200 °C": "no growth of Rh, with solid RhO2 favoured", "225 to 250 °C": "unlimited growth, with solid C favoured", "275 to 350 °C": "no growth of Rh, with solid RhO2 favoured", "375 to 650 °C": "unlimited growth, with solid C favoured"}}, "one_simulated_cycle": {"about": "Cycle 4 of rev-vdW-DF2's simulation at 225 °C, on each nm². Only the largest amounts are given.", "doses": [{"dose": "Rh(CH2CHCH2)(CO)2", "gases_given_off_less_taken_up": {"H2(g)": 7.8, "CO2(g)": 7.5, "Rh(CH2CHCH2)(CO)2(g)": -4.2, "CO(g)": 0.92, "H2O(g)": 0.46, "C2H2(g)": 0.25}, "left_after_its_purge": {"O*": 4.2, "CCHC*": 4.0}}, {"dose": "O2", "gases_given_off_less_taken_up": {"O2(g)": -17, "CO2(g)": 12, "H2O(g)": 1.9, "H2(g)": 0.091}, "left_after_its_purge": {"O*": 12}}, {"dose": "NH3", "gases_given_off_less_taken_up": {}, "left_after_its_purge": {"O*": 12}}]}, "simulated_window_up_to_400_°C": {"rev-vdW-DF2": "175 to 225 °C", "r²SCAN+rVV10": "225 to 250 °C", "optB88-vdW": "175 to 225 °C", "RPBE": "none", "agreement": "The functionals disagree on whether there is one.", "rev-vdW-DF2, if every adsorbate crowds every other": "none", "rev-vdW-DF2, if the steps whose tops weren't found have no barrier": "175 to 250 °C", "what the precursor's own deposition leaves of each window if its carbon can also become graphite with no barrier": {"rev-vdW-DF2": "175 °C", "r²SCAN+rVV10": "none", "optB88-vdW": "none"}, "caveat": "Within rev-vdW-DF2's window, a long dose of the precursor by itself favours solid C. It might go on decomposing on that solid, which the model can't show, so a real window may end far lower.", "solids_within_a_cycle": "At 225 °C rev-vdW-DF2 favours solid C after Rh(CH2CHCH2)(CO)2, by 1.24 eV an atom; and RhO2 after O2, by 0.38 eV an atom; and RhO2 after NH3, by 0.38 eV an atom. The model keeps such atoms on top, for another dose to remove, so a real film may be less pure, or that solid.", "self-limited growth, without the window's other conditions": {"rev-vdW-DF2": "175 to 225 °C", "r²SCAN+rVV10": "175 to 250 °C", "optB88-vdW": "150 to 225 °C", "RPBE": "175 to 200 °C"}}}